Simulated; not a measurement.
{"formula": "LaVO4", "space_group": "P2_1/c", "property": "the gap and the moments in a hybrid functional", "method": {"name": "a hybrid functional, starting from the crystal as relaxed in r²SCAN", "program": "dft", "settings": {"hybrid": "r2SCAN0"}, "run_in": "r²SCAN0", "as_run": ["The DFT code calculated the crystal as relaxed in r²SCAN, with no atom moved, in r²SCAN0, which has 25% exact exchange at every range, with the rest of exchange and correlation from r²SCAN."], "in_general": "Bands and any moments are made self-consistent in the hybrid from the ground state's magnetic order, with atoms held and without spin–orbit coupling. The less a crystal screens, the more exact exchange it needs. In our tests against 125 nonmagnetic solids' measured gaps, HSE06 was mostly nearer where PBE0 gave under 5 eV, which averaged 0.5 too wide. PBE0 was nearer above. Beyond 6.5 eV both fell short. The DFT code gives the levels and the moments, and our own scripts find the band edges among them."}, "notes": ["The DFT code calculated the crystal as relaxed in r²SCAN, with no atom moved, in r²SCAN0, which has 25% exact exchange at every range, with the rest of exchange and correlation from r²SCAN."], "structure": {"cell": {"a": 6.724, "b": 7.29, "c": 8.4, "beta": 125.73}, "sites": [["La", "4e", 0.1756, 0.1564, 0.2781], ["V", "4e", 0.3138, 0.6649, 0.1988], ["O", "4e", 0.1116, 0.6562, 0.6141], ["O", "4e", 0.1814, 0.0016, 0.7541], ["O", "4e", 0.3424, 0.6054, 0.0181], ["O", "4e", 0.391, 0.2202, 0.1183]], "relaxed_in": "r²SCAN", "starting_structure": "a measured one from the Crystallography Open Database"}, "values": {"band_gap_by_r²SCAN0_in_eV": 6.21}, "notes_on_the_results": {"notes": ["Band gap (r²SCAN0): 6.21 eV, indirect, from the zone-boundary point k = (0.5, 0, 0) to a point near k = (0.5, 0.38, 0). The least direct gap is 6.32 eV, at a point near k = (0.33, 0.11, 0.2). r²SCAN's own gap is 3.94 eV, and its least direct gap is 4.03 eV. Here k is in the reciprocal axes of the conventional cell."]}, "run_times": {"this_calculation": ["r²SCAN0 single point with band energies (24 atoms, 20 k-points, bands at 8 k-points): 35 s on 16 vCPUs (AMD EPYC)."]}}